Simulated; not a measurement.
{"formula": "Ti4InBi", "space_group": "Cmmm", "property": "plasma frequency and Fermi velocity", "method": {"name": "r²SCAN", "program": "The DFT code and BoltzTraP2 26.3.1", "known_error": "In our tests on 28 metals, its plasma frequencies missed the measured ones by 13% in the median and were mostly too high, most of all in the magnets Fe and FeSn, at 1.7 and 2.6 times the measured."}, "notes": ["BoltzTraP2 interpolated the bands from 290 irreducible k-points. The sums over the Fermi surface are at 300 K, without spin–orbit coupling. The plasma frequency is Drude's, unscreened. All electrons are taken to have one mean free path λ, which isn't calculated. Correlations that make electrons heavier are left out.", "These are the figures of the magnetic order that is given, and can change much with that order."], "caution": "The crystal's structure or ground state is in some doubt; see the notes after the results.", "values": {"plasma_frequency_eV": 2.49, "rms_fermi_velocity_1e5_m_per_s": 2.38, "resistivity_times_mean_free_path_1e-16_ohm_m2": 20.8, "lowest_plasma_frequency_eV": 2.37, "highest_plasma_frequency_eV": 2.61, "resistivity_times_mean_free_path_along_best_axis_1e-16_ohm_m2": 19.2, "resistivity_times_mean_free_path_along_worst_axis_1e-16_ohm_m2": 22.3}, "structure": {"cell": {"a": 4.989, "b": 9.339, "c": 4.883}, "sites": [["Ti", "4i", 0, 0.3244, 0], ["Ti", "4j", 0, 0.1719, 0.5], ["In", "2a", 0, 0, 0], ["Bi", "2c", 0.5, 0, 0.5]], "relaxed_in": "r²SCAN", "starting_structure": "a calculated one from the Open Quantum Materials Database"}, "ground_state": {"method": "r²SCAN", "program": "dft", "energy_above_hull_meV_per_atom": 57, "magnetic_order": "antiferromagnetic", "kind_of_order_is_decided_in_this_method": false}, "notes_on_the_results": {"notes": ["The plasma frequency is 2.61 eV along a, 2.49 along c and 2.37 along b, with a root mean square of 2.49. On their own k-mesh, these sums have 0.80 states per eV and atom at the Fermi level.", "The resistivity times λ is 19.2 × 10⁻¹⁶ Ω m² along a, 21.2 along c and 22.3 along b, with a harmonic mean of 20.8.", "The remaining notes are on the crystal's structure and ground state.", "The magnetic order is undecided, since the lowest states are too close to rank with confidence. DFT often gives a metal weak moments that the real one lacks, so this one's may not be real."]}, "run_times": {"this_property": ["r²SCAN single point with band energies, 3 runs (6 atoms, 864 k-points, spin-polarised): from 18 s (bands at 120 k-points) to 28 s (bands at 320 k-points) on 16 vCPUs (AMD EPYC), summing to 68 s.", "BoltzTraP2, band interpolation and Boltzmann transport, 2 runs (6 atoms, 10 bands): 5 s (120 irreducible k-points) and 5 s (290 irreducible k-points) on 4 vCPUs (AMD EPYC).", "Together these used 19 vCPU-minutes."]}}